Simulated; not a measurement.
{"formula": "BaMg2FeH8", "space_group": "P-3m1", "property": "electric field gradients and quadrupole couplings", "method": {"name": "r²SCAN", "program": "dft", "known_error": "In our tests on 74 crystals, 83 quadrupole couplings of various elements lay typically 10% from the measured ones, and within 25% four times in five, though small ones can be far off."}, "notes": ["The gradients are for atoms at rest. Vzz is the tensor's principal value of largest size. A coupling is the size of eQVzz/h, for the isotope's tabulated quadrupole moment Q (Stone, IAEA, INDC(NDS)-0833, 2021). A site's number counts its element's sites in the structure's order.", "Our tests had no ²H.", "The remaining notes are on the crystal's structure and ground state.", "The gap in r²SCAN is typically 20 to 30% too narrow, by our tests."], "values": {"sites": {"Ba": {"Vzz_1e21_V_per_m2": -5.16, "asymmetry": 0.0, "isotope": "137Ba", "quadrupole_coupling_size_MHz": 29.5, "highest_NQR_line_MHz": 14.7}, "Mg": {"Vzz_1e21_V_per_m2": -0.43, "asymmetry": 0.0, "Vzz_axis": "along c (towards a neighbouring H)", "isotope": "25Mg", "quadrupole_coupling_size_MHz": 2.05, "highest_NQR_line_MHz": 0.615}, "Fe": {"Vzz_1e21_V_per_m2": -0.57, "asymmetry": 0.0}, "H1": {"Vzz_1e21_V_per_m2": 0.26, "asymmetry": 0.0, "isotope": "2H", "quadrupole_coupling_size_MHz": 0.018, "highest_NQR_line_MHz": 0.013}, "H2": {"Vzz_1e21_V_per_m2": 0.93, "asymmetry": 0.03, "isotope": "2H", "quadrupole_coupling_size_MHz": 0.064, "highest_NQR_line_MHz": 0.048}}}, "structure": {"cell": {"a": 4.533, "c": 6.911}, "sites": [["Ba", "1a", 0, 0, 0], ["Mg", "2d", "1/3", "2/3", 0.389], ["Fe", "1b", 0, 0, 0.5], ["H", "2d", "1/3", "2/3", 0.1125], ["H", "6i", 0.1598, 0.8402, 0.6353]], "relaxed_in": "r²SCAN", "starting_structure": "a calculated one from the Materials Project"}, "ground_state": {"method": "r²SCAN", "program": "dft", "energy_above_hull_meV_per_atom": 0, "magnetic_order": "none"}, "run_times": {"this_property": ["r²SCAN single point with electric field gradients (12 atoms, 384 k-points): 8 s on 4 vCPUs (AMD EPYC)."]}}